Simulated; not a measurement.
{"formula": "Fe2NbAl", "space_group": "Fm-3m", "property": "Seebeck coefficient against doping and temperature", "of": {"carriers": "electrons"}, "method": {"name": "Boltzmann equation at a constant relaxation time, on r²SCAN's bands with spin–orbit coupling", "program": "The DFT code and BoltzTraP2 26.3.1", "known_error": "In our tests on 18 doped crystals with gaps under 1 eV in r²SCAN, it missed 76 measured coefficients by 24 μV/K in the median, and nine in ten by under 100."}, "notes": ["BoltzTraP2 interpolated the bands from 143 k-points that symmetry leaves distinct, and misses further points near the edges by about 2 meV.", "The undoped values hang on the gap, and the coefficient above all on the assumption that electrons and holes have the same relaxation time. At 300 K they hold only for a perfect crystal, since a real one's defects can outnumber so few carriers. At 300 K the coefficient can be tens of μV/K off, since the sums count no state over 18 kT from the Fermi level.", "Each mass is that of one parabolic band with as many electrons and the same conductivity or Seebeck coefficient. Those are of the electrons alone, and count the undoped crystal's own among them.", "While one sign of carrier conducts, the coefficient depends on how the relaxation time changes with energy, and not on its length. The second set of values has scattering in proportion to the density of states, which in doped crystals missed measurements by more, nearly always falling short, and sometimes had the wrong sign.", "Doping only moves the Fermi level in the static crystal's bands, which is crude at 10²¹ per cm³. Phonon drag and polarons are left out, and whether the crystal can be so doped or so heated isn't calculated.", "The remaining notes are on the crystal's structure and ground state.", "r²SCAN puts the magnetic metals Cr, Fe and Co too low in energy beside many of their compounds, so one that has been made can seem unstable, most of all where that element is among its competing phases.", "In an intermetallic compound, boride, carbide or silicide of a transition metal, the gap in r²SCAN can be too wide as well as too narrow."], "caution": "Some of these results are doubtful; see the notes after them.", "structure": {"cell": {"a": 5.875}, "sites": [["Fe", "8c", 0.25, 0.25, 0.25], ["Nb", "4a", 0, 0, 0], ["Al", "4b", 0.5, 0.5, 0.5]], "relaxed_in": "r²SCAN", "starting_structure": "a calculated one from the Open Quantum Materials Database"}, "values": {"net_doping_per_cm3": [1e+18, 1e+19, 1e+20, 1e+21], "seebeck_coefficient_microvolt_per_K": {"300 K": [-508, -324, -208, -135], "600 K": [-266, -547, -371, -208], "900 K": [88, -51, -402, -256]}, "seebeck_coefficient_with_scattering_by_density_of_states_microvolt_per_K": {"300 K": [-375, -185, -33, 46], "600 K": [-156, -353, -174, -21], "900 K": [116, 30, -226, -90]}, "conductivity_over_relaxation_time_1e18_per_ohm_m_s": {"300 K": [0.066, 0.62, 4.6, 27], "600 K": [0.055, 0.27, 2.6, 21], "900 K": [0.73, 0.71, 1.9, 17]}, "undoped_seebeck_coefficient_microvolt_per_K": {"300 K": -20, "600 K": 116, "900 K": 103}, "undoped_seebeck_coefficient_with_scattering_by_density_of_states_microvolt_per_K": {"300 K": -170, "600 K": 126, "900 K": 124}, "undoped_conductivity_over_relaxation_time_1e18_per_ohm_m_s": {"300 K": 5.9e-05, "600 K": 0.053, "900 K": 0.73}, "undoped_carriers_of_each_sign_per_cm3": {"300 K": 440000000000000.0, "600 K": 7.6e+17, "900 K": 1.5e+19}, "fermi_level_above_the_conduction_band_bottom_eV": {"300 K": [-0.08, -0.01, 0.06, 0.14], "600 K": [-0.26, -0.16, -0.04, 0.09], "900 K": [-0.31, -0.28, -0.16, 0.03]}, "conductivity_mass_in_electron_masses": {"300 K": [0.43, 0.46, 0.62, 1.0], "600 K": [1.1, 1.1, 1.1, 1.3], "900 K": [1.5, 1.5, 1.6, 1.7]}, "seebeck_mass_in_electron_masses": {"300 K": [1.1, 1.2, 2.2, 5.3], "600 K": [3.9, 3.9, 4.2, 5.2], "900 K": [4.9, 4.9, 4.9, 5.1]}, "highest_power_factor_over_relaxation_time_1e10_W_per_m_K2_s": {"300 K": 49, "600 K": 91, "900 K": 110}, "doping_at_that_power_factor_per_cm3": {"300 K": 1e+21, "600 K": 1e+21, "900 K": 1e+21}, "seebeck_coefficient_at_that_power_factor_microvolt_per_K": {"300 K": -135, "600 K": -208, "900 K": -256}, "gap_of_these_bands_eV": 0.55}, "ground_state": {"method": "r²SCAN", "program": "dft", "energy_above_hull_meV_per_atom": 18, "magnetic_order": "none"}, "notes_on_the_results": {"notes": ["The undoped crystal's own electrons and holes change the coefficient by 10 μV/K or more up to 10¹⁹ per cm³ at 600 K and up to 10²⁰ at 900 K, and the second set's often at heavier doping and lower temperature too. Those values, of which some even have their sign reversed, hang on the gap, and on giving electrons and holes the same relaxation time.", "The bands have a gap of 0.55 eV, against a gap of 0.60 eV without spin–orbit coupling.", "Within 0.3 eV of their bottom, the conduction bands have minima at X (3 valleys) and at Γ (one valley, 0.16 eV higher). Valleys with a barrier of under 15 meV between them count as one.", "The highest power factor is sought among the dopings of 10¹⁷ to 10²¹ per cm³ that give the coefficient the carriers' own sign, and leave the Fermi level within 0.5 eV of the gap. At 300, 600 and 900 K it is still rising at one of those limits."]}, "run_times": {"this_property": ["r²SCAN+SOC single point with band energies, 4 runs (4 atoms, 7×7×7 k-mesh): from 7 s (bands at 35 k-points) to 12 s (bands at 102 k-points) on 4 vCPUs, summing to 37 s.", "BoltzTraP2, band interpolation and Boltzmann transport (4 atoms, 8 bands, 143 irreducible k-points): 22 s on 4 vCPUs (Intel Xeon).", "BoltzTraP2, band interpolation and search for valleys (4 atoms, 8 bands, 143 irreducible k-points): 24 s on 4 vCPUs (Intel Xeon).", "Together these used 5.5 vCPU-minutes."]}}